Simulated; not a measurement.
{"formula": "AgNiPtO4", "space_group": "Imma", "property": "band gap", "method": {"name": "HSE06, without phonons or spin–orbit coupling", "program": "dft", "known_error": "In our tests on 44 magnetic insulators of 3d metals, HSE06 missed the measured gap, mostly an edge of absorption, by 0.7 eV on average, and was usually too wide."}, "notes": ["The least direct gap is taken within one spin.", "HSE06's band edges were sought on its k-mesh, at points where the ground state's bands lie at or near their edges, and where its own levels pointed to a narrower gap. So a place that symmetry doesn't fix is usually taken from those bands, and is only rough.", "HSE06 can hold up moments and open a false gap in a compound that is really a metal, as many with one d electron or a mixed valence are.", "HSE06 with spin–orbit coupling isn't set up here for magnets.", "Spin–orbit coupling, which is left out, may change this gap.", "Coordinates of k are in the reciprocal axes of the conventional cell.", "The remaining notes are on the crystal's structure and ground state.", "r²SCAN+U can choose the wrong magnetic order, or give one to a crystal that really has none."], "caution": "The crystal's structure or ground state is in some doubt; see the notes after the results.", "structure": {"cell": {"a": 5.911, "b": 6.299, "c": 8.957}, "sites": [["Ag", "4e", 0, 0.25, 0.6533], ["Ni", "4c", 0.25, 0.25, 0.25], ["Pt", "4a", 0, 0, 0], ["O", "8h", 0, 0.0465, 0.222], ["O", "8i", 0.2163, 0.25, 0.0129]], "relaxed_in": "r²SCAN+U (U = 2.4 eV on Ni)", "starting_structure": "a calculated one from the Alexandria database"}, "values": {"band_gap_eV": 0.36, "gap_type": "indirect", "valence_top_at": "near k = (0.27, 0, 0)", "conduction_bottom_at": "near k = (0.49, 0.36, 0.48)", "least_direct_gap_eV": 0.54, "least_direct_gap_at": "near k = (0.49, 0.34, 0.5)", "band_gap_with_spin_orbit_eV": null, "sizes_of_the_largest_moments_within_atomic_spheres_μB": {"Ni": 1.27, "O": 0.13}}, "ground_state": {"method": "r²SCAN+U", "program": "dft", "energy_above_hull_meV_per_atom": 24, "band_gap_eV": 0.0, "band_gap_with_spin_orbit_eV": 0.0, "magnetic_order": "ferromagnetic"}, "notes_on_the_results": {"notes": ["Both edges belong to the majority spin.", "The remaining notes are on the crystal's structure and ground state.", "The crystal comes out as a metal with its U, which suits insulators: a U favours moments, and an order of charges or orbitals that would open a gap can be missed."]}, "run_times": {"this_property": ["HSE06 single point with band energies, 6 runs (14 atoms, 5×5×5 k-mesh, spin-polarised): from 81 s to 1.8 min (both of those: bands at 15 k-points) on 16 vCPUs (AMD EPYC), summing to 9.7 min.", "PBEsol+U single point, 2 runs (14 atoms, 16 k-points, spin-polarised): 8 s each on 4 vCPUs (AMD EPYC).", "PBEsol+U search for the lowest filling of the orbitals (14 atoms, 16 k-points, spin-polarised, light settings): 15 s on 4 vCPUs (AMD EPYC).", "Together these used 2.6 vCPU-hours."]}}